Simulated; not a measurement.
{"formula": "BaP2TeO8", "space_group": "C2/m", "property": "band gap", "method": {"name": "HSE06, without phonons or spin–orbit coupling, but for the values that name the coupling", "program": "dft"}, "notes": ["HSE06's band edges were sought on its k-mesh, at points where the ground state's bands lie at or near their edges, and where its own levels pointed to a narrower gap. So a place that symmetry doesn't fix is usually taken from those bands, and is only rough.", "The change that spin–orbit coupling makes to the gap is from HSE06 made self-consistent with it.", "Coordinates of k are in the reciprocal axes of the conventional cell."], "structure": {"cell": {"a": 8.267, "b": 5.357, "c": 8.134, "beta": 94.53}, "sites": [["Ba", "2a", 0, 0, 0], ["P", "4i", 0.3751, 0, 0.7181], ["Te", "2c", 0, 0, 0.5], ["O", "4i", 0.2522, 0, 0.5657], ["O", "4i", 0.3077, 0, 0.8853], ["O", "8j", 0.0164, 0.2635, 0.2957]], "relaxed_in": "r²SCAN", "starting_structure": "a calculated one from the Open Quantum Materials Database"}, "values": {"band_gap_eV": 4.2, "gap_type": "indirect", "valence_top_at": "near k = (0, 0.4, 0.5)", "conduction_bottom_at": "zone-boundary point k = (0.5, 0.5, −0.5)", "least_direct_gap_eV": 4.28, "least_direct_gap_at": "zone-boundary point k = (0.5, 0.5, −0.5)", "band_gap_with_spin_orbit_eV": 4.08, "least_direct_gap_with_spin_orbit_eV": 4.15}, "ground_state": {"method": "r²SCAN", "program": "dft", "energy_above_hull_meV_per_atom": 49, "band_gap_eV": 3.42, "band_gap_with_spin_orbit_eV": 3.3, "magnetic_order": "none"}, "notes_on_the_results": {"on_the_method": {"known_error": "In our tests on crystals other than halides to which it gave 4 to 6 eV, HSE06 missed 14 measured band gaps by 0.4 eV on average, nearly always too narrow, and 28 edges of absorption by as much, either way."}}, "run_times": {"this_property": ["HSE06 single point with band energies, 2 runs (12 atoms): 12 s (18 k-points, bands at 3 k-points) and 19 s (30 k-points, bands at 5 k-points) on 16 vCPUs (AMD EPYC).", "HSE06+SOC single point with band energies (12 atoms, 18 k-points, bands at 3 k-points): 66 s on 16 vCPUs (AMD EPYC).", "Together these used 26 vCPU-minutes."]}}